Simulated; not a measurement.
{"formula": "Fe5Co3", "space_group": "Im-3m", "property": "magnetic ground state among collinear orders", "method": {"name": "r²SCAN", "program": "dft", "known_error": "On metals of V to Ni other than oxides and halides in our tests, it told rightly whether a magnet has a net moment or is an antiferromagnet in 82 of 96, made strong magnets' net moments 14% too large on average, and gave moments to 13 of 22 that have no magnetic order. Its competing phases and elements may have used one too. Put on one zero, their energies agreed within 0.13 meV per atom in nine of ten, but about one magnetic run in fifty ended in another state."}, "notes": ["The moments are spins alone, and a site's is that within a sphere whose radius is about 0.4 of its atom's shortest bond.", "A label such as Fe1 counts that element's sites, in the structure's order.", "The polarisation is averaged over about 0.1 eV.", "Moments that are too large can reverse the polarisation's sign, as they do in iron.", "In our tests r²SCAN made most magnetic metals' net moments too large, a few by over half. A weak moment can be several times too large, and even a large one may not be real."], "caution": "Some of these results are doubtful; see the notes after them.", "structure": {"cell": {"a": 5.672}, "sites": [["Fe", "2a", 0, 0, 0], ["Fe", "8c", 0.25, 0.25, 0.25], ["Co", "6b", 0, 0.5, 0.5]], "relaxed_in": "r²SCAN", "starting_structure": "a calculated one from the Materials Project"}, "values": {"magnetic_order": "ferromagnetic", "kind_of_order_is_decided_in_this_method": true, "net_moment_μB_per_formula_unit": 19.03, "magnetisation_T": 2.43, "site_moments_μB": {"Fe1": 2.61, "Fe2": 2.96, "Co": 1.89}, "spin_polarisation_at_fermi_level_percent": 9, "list_of_orders": [{"order": "parallel spins", "energy_meV_per_magnetic_atom": 0}, {"order": "spins opposed in all of the Fe1–Fe2 pairs at 2.46 Å, all of the Co–Fe1 pairs at 2.84 Å and none of the Fe2–Fe2 pairs at 2.84 Å", "energy_meV_per_magnetic_atom": 218}, {"order": "spins opposed in 1/4 of the Fe1–Fe2 pairs at 2.46 Å, none of the Co–Fe1 pairs at 2.84 Å and half of the Fe2–Fe2 pairs at 2.84 Å", "energy_meV_per_magnetic_atom": 225}]}, "ground_state": {"method": "r²SCAN", "program": "dft", "energy_above_hull_meV_per_atom": 0}, "notes_on_the_results": {"notes": ["By their coarse meshes of k-points, the list's energies can be several meV off.", "This is the lowest state found from 12 collinear starts. The list's distances and energies, per Fe or Co atom, are from rougher runs with fewer k-points, on the structure relaxed from parallel spins. With the two compared states relaxed and with the full k-points, the best other state lies 219 meV per Fe or Co atom higher. The list leaves out further states, from +263 up."]}}